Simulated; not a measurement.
{"formula": "Zr4AgC3", "space_group": "P6_3/mmc", "property": "vacancy", "of": {"defect": "C vacancy", "site": ["C", "2a", 0, 0, 0], "charge": 0}, "method": {"name": "r²SCAN supercell, relaxed in a fixed cell", "program": "dft", "known_error": "In 25 pure metals the vacancy's energy was 0.3 eV from the measured one on average and up to 1.1 eV off; no alloy or metallic compound was checked, and of magnetic compounds only two oxides, whose O vacancies were 0.3 and 0.9 eV too high."}, "notes": ["It is in a ferromagnetic supercell of 112 atoms that repeats every 8.8 Å.", "In the compound the chemical potential of C is at most its element's, and wherever it is lower, the vacancy costs less by as much.", "An element's sites are numbered in the order in which the structure lists them."], "caution": "The crystal's structure or ground state is in some doubt; see the notes after the results.", "structure": {"cell": {"a": 3.343, "c": 25.237}, "sites": [["Zr", "4e", 0, 0, 0.1565], ["Zr", "4f", "1/3", "2/3", 0.0519], ["Ag", "2c", "1/3", "2/3", 0.25], ["C", "2a", 0, 0, 0], ["C", "4f", "1/3", "2/3", 0.6104]], "relaxed_in": "r²SCAN", "starting_structure": "a guess, made by putting other elements into a structure that a learned potential had relaxed, and scaling its cell"}, "values": {"formation_energy_with_its_atom_put_in_its_element_eV": 2.22, "the_same_with_no_atom_moved_eV": 2.7, "element_as": "graphite (space group P6_3/mmc)", "change_of_net_moment_muB": -0.4}, "ground_state": {"method": "r²SCAN", "program": "dft", "energy_above_hull_meV_per_atom": 42, "magnetic_order": "ferromagnetic", "kind_of_order_is_decided_in_this_method": false}, "notes_on_the_results": {"notes": ["Of the sites that DFT relaxed, the cheapest is C1.", "Relaxing moves the nearest atoms: 6 Zr by 0.09 Å outwards.", "A learned potential (PET-OMat) gave DFT its first guesses, and found no other low minimum by pushing the atoms around this vacancy. Also relaxed: C2, 0.30 eV higher (its largest move is Zr's 0.11 Å). That comparison is only on the relaxation's coarser k-points.", "The remaining notes are on the crystal's structure and ground state.", "The magnetic order is undecided, since a rougher run with opposed spins, which are slight within the atomic spheres, ended near or below parallel spins and wasn't followed up. DFT often gives a metal weak moments that the real one lacks, so this one's may not be real."]}, "run_times": {"this_property": ["Choice of a supercell: 2 s on 16 vCPUs (AMD EPYC).", "The learned potential PET-OMat, relaxations of a supercell with a vacancy (111 atoms, 2 defect positions): 41 s on 16 vCPUs (Intel Xeon).", "r²SCAN relaxation in a fixed cell, 3 runs (18 k-points, spin-polarised, 4 steps): from 3.6 min to 7.4 min (both of those: 111 atoms) on 16 vCPUs (Intel Xeon), summing to 15 min.", "r²SCAN single point, 5 runs (spin-polarised): from 44 s (16 atoms, 126 k-points) to 7.6 min (111 atoms, 18 k-points) on 16 vCPUs (Intel Xeon), summing to 24 min.", "Together these used 11 vCPU-hours.", "Its runs, timed or not, include those on the perfect crystal, but not any shared ones behind its element's energy."]}}